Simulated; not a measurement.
{"formula": "Y3Al5O12", "space_group": "Ia-3d", "property": "a dopant's or impurity's charge states, levels and formation energy", "of": {"defect": "interstitial K"}, "series": ["Guests between the atoms in Y3Al5O12 (Ia-3d)", "K between the atoms in different crystals"], "results": {"r²SCAN": {"method": {"name": "r²SCAN supercell at one k-point, searched from several starting structures in PBEsol, with more supplied afterwards, corrected for its size, and set against HSE06's band edges, with the energies of the states that are stable or nearly so from a larger supercell of 160 atoms", "program": "VASP 6.6.1 for the supercells and the alignment of the band edges, and our DFT code for the host's permittivities, gap in HSE06 and competing phases, with our own scripts for the search, the relaxations and the size correction", "known_error": "As it's run here, against 10 measured levels of interstitials (all in Si or Ge), this method was 0.08 eV off on average, or 7% of the gap (18% at worst), where guessing mid-gap is 27% off. Any that it didn't find in the gap (2) count as at its edge. That passed our mark. The tests of the method as it's run here weren't blind: the calculation, and our rules for which values count, were refined after results on those cases had been seen, though nothing was fitted to them. Formation energies were checked only for 8 interstitial 3d metals in Si, and were 0.43 eV (16%) from measured ones on average, and mostly too low.", "formation_energies": "They are VASP's, all lowered by 0.03 eV, which is our DFT code's difference from it on single points at a charge of +1, each with its own elements. That is because VASP's PAW files here are lighter."}, "values": {"host_band_gap_in_HSE06_eV": 6.25, "stable_charges": [1], "further_charges_may_be_stable": true, "transition_levels": [], "formation_energy_with_fermi_level_at_valence_band_top_eV": {"+1": 2.06}, "formation_energy_with_fermi_level_in_mid_gap_eV": 5.18, "growth_for_these_energies": {"favours_the_defect": "most", "chemical_potentials_from_elements_at_0_K_eV": {"K": 0.0}, "in_equilibrium_with": ["elemental K"]}}, "bader_charges": {"method": "Bader's partition of r²SCAN's density in our DFT code, on VASP's structures and spins, in units of e. They are usually much smaller than formal charges.", "by_the_cell's_charge": {"+1": {"guest": 0.72, "nearest_neighbours": [{"element": "Al", "count": 1, "mean_charge": 2.56, "in_the_perfect_crystal": 2.57}, {"element": "O", "count": 5, "mean_charge": -1.58, "in_the_perfect_crystal": -1.64}]}, "−1": {"guest": 0.72, "nearest_neighbours": [{"element": "O", "count": 5, "mean_charge": -1.58, "in_the_perfect_crystal": -1.64}]}}}, "second_code": {"method": "Our DFT code repeated the stable states in r²SCAN as single points on VASP's structures and spins, with its own PAW files and its own energies of the elements. It then searched each for a lower electronic state, with the spin free and the atoms held. The structures, the band edges, any change in a larger supercell and any hydrogen-like estimate are taken from the first calculation, so those aren't checked.", "formation_energy_from_the_elements_in_mid_gap": {"VASP_eV": 5.22, "dft_eV": 5.18, "difference_as_percent": -0.6}, "search_by_charge": {"+1": "It found no state more than 0.05 eV lower.", "−1": "It found no state more than 0.05 eV lower."}}}, "HSE06": {"method": {"name": "HSE06 supercell at one k-point, with the atoms relaxed from where r²SCAN left them after a search in PBEsol, and from the structures that were supplied afterwards, and corrected for its size, with r²SCAN's changes of energy in a larger supercell of 160 atoms", "program": "Our DFT code, after the semilocal runs in VASP 6.6.1, with our own scripts for the search, the relaxations and the size correction", "known_error": "As it's run here, against 9 measured levels of interstitials (all in Si or Ge), this method was 0.13 eV off on average, or 12% of the gap (28% at worst), where guessing mid-gap is 26% off. Any that it didn't find in the gap (2) count as at its edge. That missed our pass mark, since it lacked over a fifth of the levels. It gave no value for 1 more. The tests of the method as it's run here weren't blind: the calculation, and our rules for which values count, were refined after results on those cases had been seen, though nothing was fitted to them."}, "values": {"host_band_gap_eV": 6.28, "stable_charges": [1], "further_charges_may_be_stable": true, "transition_levels": []}}, "DD-RSH-CAM": {"method": {"name": "DD-RSH-CAM supercell at one k-point, with the atoms relaxed from where r²SCAN left them after a search in PBEsol, and from the structures that were supplied afterwards, and corrected for its size, with r²SCAN's changes of energy in a larger supercell of 160 atoms", "program": "Our DFT code, after the semilocal runs in VASP 6.6.1, with our own scripts for the search, the relaxations and the size correction", "known_error": "As it's run here, against 9 measured levels of interstitials (all in Si or Ge), this method was 0.23 eV off on average, or 20% of the gap (54% at worst), and mostly too high, where guessing mid-gap is 26% off. Any that it didn't find in the gap (2) count as at its edge. That missed our pass mark, since it lacked over a fifth of the levels. It gave no value for 1 more. The tests of the method as it's run here weren't blind: the calculation, and our rules for which values count, were refined after results on those cases had been seen, though nothing was fitted to them."}, "values": {"host_band_gap_eV": 8.08, "stable_charges": [1], "further_charges_may_be_stable": true, "transition_levels": []}}}, "agreement": "The functionals r²SCAN, HSE06 and DD-RSH-CAM agree that this defect can turn positive (a donor level), and that it is stable at a charge of +1. A level counts here however deep it is, and needn't dope the crystal. Further charges may be stable in each. These results aren't independent: they share the structures that were supplied, the hybrids otherwise start from r²SCAN's structures and spins, or from each other's, and try no other charge, and r²SCAN takes HSE06's band edges.", "formation_energy_from_the_elements_in_mid_gap": {"about": "The guest comes from its element at 0 K, and any atom that it replaces returns to its own, so no compound limits their chemical potentials. The Fermi level is in the middle of HSE06's gap, and each method has its own lowest charge there. The elements have r²SCAN's structures and magnetic orders in each method, but for weak moments and moves worth under 0.05 eV, and any change that r²SCAN found in a larger supercell is added in each. Unless it's noted otherwise, the r²SCAN and rev-vdW-DF2 values are VASP's, shifted by our DFT code's difference from it on single points in r²SCAN. The HSE06 value comes from the same code and supercells as its levels, with no dispersion forces. The rev-vdW-DF2 value comes from single points in VASP on r²SCAN's structures and spins, at each charge within 0.5 eV of the lowest in r²SCAN. HSE06's and rev-vdW-DF2's formation energies haven't been checked against measurements.", "r²SCAN": {"program": "VASP, shifted towards our DFT code", "charge": 1, "energy_eV": 5.18}, "HSE06": {"program": "our DFT code", "charge": 1, "energy_eV": 5.28, "by_charge_with_fermi_level_at_valence_band_top_eV": {"+1": 2.14}}, "rev-vdW-DF2": {"program": "VASP, shifted towards our DFT code", "charge": 1, "energy_eV": 5.14}, "agreement": {"on_the_sign": "they agree", "spread_eV": 0.14, "spread_as_percent_of_the_mean_size": 3}}, "explaining_quantities": {"about": "These are for the first supercell, and the charges that came out stable, except those whose energy is only an estimate. Each functional relaxes from the last one's structure, and stops once it's predicted to gain under 8 meV more (16 in r²SCAN, after its first step), so distances may be a few hundredths of an Å off its own minimum, or still the last one's. One k-point can split bonds that should be equal, by as much as 6% for a soft centre in a narrow gap, and so a splitting of that size doesn't show a real distortion. A guest's move off its site may be false too. Orbitals are Kohn–Sham ones at the supercell's one k-point, which misses the band edges, and count from that functional's own valence-band top with no correction for the cell's charge, so they aren't transition levels. The nearest atoms needn't all be bonded.", "host_band_edges_on_r²SCAN's_structure_with_the_mean_potentials_aligned": {"r²SCAN": {"valence_band_top_eV": 0.0, "conduction_band_bottom_eV": 5.12}, "HSE06": {"valence_band_top_eV": -0.83, "conduction_band_bottom_eV": 5.42}}, "host_static_permittivity_in_r²SCAN_principal_values": [11.2, 11.2, 11.2], "r²SCAN": {"moments_and_shares": "within VASP's atomic spheres", "by_charge": {"+1": {"nearest_atoms_Å": {"O": [2.14, 2.23, 2.34, 2.39, 2.51], "Al": [2.61, 2.62]}, "largest_move_of_a_host_atom_Å": 1.47, "the_cell's_moment_μB": 0, "highest_filled_orbital": {"eV": 0.69, "percent_on_the_guest": 6}, "lowest_empty_orbital": {"eV": 5.39, "percent_on_the_guest": 1}}, "-1": {"is_settled": false, "nearest_atoms_Å": {"O": [2.14, 2.21, 2.33, 2.42, 2.57]}, "largest_move_of_a_host_atom_Å": 1.71, "the_cell's_moment_μB": 0, "highest_filled_orbital": {"eV": 3.85, "percent_on_the_guest": 0}, "lowest_empty_orbital": {"eV": 5.38, "percent_on_the_guest": 0}}}}, "HSE06": {"moments_and_shares": "Hirshfeld's and Voronoi's, in our DFT code", "by_charge": {"+1": {"nearest_atoms_Å": {"O": [2.15, 2.23, 2.35, 2.39, 2.52], "Al": [2.61, 2.62]}, "largest_move_of_a_host_atom_Å": 1.48, "the_cell's_moment_μB": 0, "highest_filled_orbital": {"eV": 0.65, "percent_on_the_guest": 3}, "lowest_empty_orbital": {"eV": 6.58, "percent_on_the_guest": 0}}, "-1": {"is_settled": false, "nearest_atoms_Å": {"O": [2.15, 2.21, 2.33, 2.42, 2.57]}, "largest_move_of_a_host_atom_Å": 1.72, "the_cell's_moment_μB": 0, "highest_filled_orbital": {"eV": 4.28, "percent_on_the_guest": 0}, "lowest_empty_orbital": {"eV": 6.55, "percent_on_the_guest": 0}}}}, "DD-RSH-CAM": {"moments_and_shares": "Hirshfeld's and Voronoi's, in our DFT code", "by_charge": {"+1": {"nearest_atoms_Å": {"O": [2.16, 2.33, 2.33, 2.33, 2.58], "Al": [2.56, 2.62]}, "largest_move_of_a_host_atom_Å": 1.41, "the_cell's_moment_μB": 0, "highest_filled_orbital": {"eV": 0.59, "percent_on_the_guest": 3}, "lowest_empty_orbital": {"eV": 8.39, "percent_on_the_guest": 0}}, "-1": {"is_settled": false, "nearest_atoms_Å": {"O": [2.15, 2.22, 2.34, 2.43, 2.56]}, "largest_move_of_a_host_atom_Å": 1.71, "the_cell's_moment_μB": 0, "highest_filled_orbital": {"eV": 4.89, "percent_on_the_guest": 0}, "lowest_empty_orbital": {"eV": 8.35, "percent_on_the_guest": 0}}}}}, "structure": {"host": {"relaxed_in": "r²SCAN", "relaxed_by": "our DFT code", "cell": {"a": 12.01}, "sites": [["Y", "24c", 0.125, 0, 0.25], ["Al", "16a", 0, 0, 0], ["Al", "24d", 0.375, 0, 0.25], ["O", "96h", 0.0307, 0.0504, 0.649]], "starting_structure": "a measured one from the Crystallography Open Database"}, "defect_in_r²SCAN": {"supercell_vectors_Å": [[6.005, 6.005, -6.005], [6.005, 6.005, 6.005], [6.005, -6.005, -6.005]], "the_16_nearest_atoms_from_the_guest_by_charge_Å": {"+1": [["O", 0.43, -0.32, -2.08], ["O", -1.83, 0.79, 1.0], ["O", 0.46, 2.07, 1.01], ["O", 2.16, -0.69, 0.76], ["O", -0.04, -2.51, 0.03], ["Al", -1.19, 2.3, 0.27], ["Al", 1.06, -1.99, 1.33], ["O", -0.12, -1.28, 2.45], ["Al", -0.41, -1.97, -1.97], ["O", -2.14, -1.46, -1.13], ["O", -1.15, 2.36, -1.45], ["Y", -2.0, -1.95, 1.3], ["Y", -0.5, 1.13, 2.85], ["Al", 2.61, 1.11, 1.3], ["Y", 2.56, -0.39, -1.85], ["O", 3.02, 1.45, -0.51]], "-1, not settled": [["O", 0.47, -0.43, -2.04], ["O", -1.78, 0.75, 1.07], ["O", 0.62, 1.96, 1.1], ["O", 2.18, -0.75, 0.76], ["O", 0.03, -2.57, 0.03], ["Al", 1.12, -2.06, 1.34], ["Al", -1.25, 2.39, 0.4], ["O", -1.09, 2.18, -1.38], ["O", -0.07, -1.37, 2.46], ["O", -2.11, -1.57, -1.12], ["Al", -0.34, -2.09, -1.94], ["Y", -1.95, -2.0, 1.3], ["Al", 2.57, 1.07, 1.32], ["Y", -0.45, 1.05, 2.87], ["Y", 2.6, -0.5, -1.8], ["O", 3.07, 1.39, -0.48]]}}}, "notes": {"on all the methods": ["Charges from +1 to −1 were calculated, in a supercell of 80 atoms whose images lie 10.4 Å apart. There, at one mean-value k-point, away from Γ, VASP relaxed 41 defect structures with PBEsol, and then, with r²SCAN, the best at each charge that the defect held. A relaxation stops, often at its first step in the second functional, once it is predicted to gain under 4 meV more in the first or 8 meV in the second (16 after its first step), and that gain is counted. One that runs out of steps may have up to 50 meV left. The size correction (after Kumagai and Oba) uses a static permittivity of 11.2. Of the structures in PBEsol, 24 began from random places, at a charge of +1. An earlier best structure at each such charge was also relaxed further in PBEsol, towards a tolerance of 0.2 meV. Where PBEsol left other forms near the best there, the lowest few were relaxed in r²SCAN too. Last, three in PBEsol began from the best structure of a nearby charge. That stage found no clearly lower state that is counted. After all that, two more structures were supplied, since other runs of ours suggested a lower state or a further stable charge. At +1 and −1 there were two that we had reached by relaxations, at this charge or others, from a starting structure with the guest in a host atom's place and that atom beside it. Each was relaxed in r²SCAN in the first supercell and, if it was sound there, in the larger one, which decides. That lowered r²SCAN's own state by 0.18 eV at +1 and 1.31 eV at −1. Each form that we had reached so was also tried in PBEsol at any nearby charge where it seemed promising, and only the best were supplied.", "At a charge of −1 the defect has more electrons than its kind usually holds. The extra electrons may be trapped on the host's atoms beside it, and no run shows whether they would be lower if trapped far away.", "But for what was supplied, only its likeliest places and some random ones were calculated, so a lower one may have been missed.", "A guest that takes a host atom's site, and leaves that atom between the others, can count as this defect too, but the search often misses such forms. The values aren't compared with those of the two as separate defects, which may cost less.", "Only the nearest neighbours are listed, so longer bonds may be left out.", "Every value leaves out spin–orbit coupling, which in r²SCAN hardly changes the host's gap.", "The host was relaxed with its symmetry kept. On a coarser k-mesh that both codes took, VASP's gap with the supercell's PAW files differs from our DFT code's in HSE06 by +0.012 eV (+0.2%).", "DD-RSH-CAM's share of exact exchange comes from the electronic permittivity in r²SCAN, and wasn't made self-consistent. Fitted to the screening in the random-phase approximation on r²SCAN's bands, its inverse range is 1.45 Å⁻¹.", "The search can still miss a lower structure. In 91 settled defects of a random sample, twelve further random starting structures at each charge that they held lowered the least energy at some Fermi level by over 0.1 eV in 11, in r²SCAN's first supercell. The median of those falls was 0.4 eV (17% of the gap), and the largest 1.9 eV. Counting unstable charges too, 27 of 424 states fell by over 0.1 eV. This record's search had one more round than was tested there, and how often that still misses a structure wasn't measured.", "To scale any error here, 0.1 eV is 1.6% of this crystal's gap in HSE06. The tests and other runs of ours that the methods' notes cite mostly used earlier builds of the programs."], "on r²SCAN": ["Aligned by the mean electrostatic potential, HSE06's valence-band top lies 0.83 eV below r²SCAN's, and its conduction-band bottom 0.31 eV above r²SCAN's, whose gap is 5.12 eV with the supercell's settings. Unless it is said below, a deep level stays put while those edges move, so its depth changes by that edge's shift.", "With r²SCAN, VASP also relaxed the states that are stable or nearly so in a larger supercell, of 160 atoms whose images lie 12.0 Å apart, and corrected them likewise. That changed their energies by −0.16 eV at +1 and −0.33 eV at −1. The results include those changes, while the structures are the first cell's. Any other charge takes the change of the nearest one that was repeated. Counting from the valence-band top, the first cell alone gave (+1/−1) unsettled at 6.00 eV. A still larger cell might move the formation energy by up to as much again, either way.", "At a charge of +1, it has 5 O at 2.14 to 2.51 Å and 1 Al at 2.61 Å, and one Al atom has moved 1.5 Å away from it. At a charge of −1, it has 5 O at 2.14 to 2.57 Å, and one Al atom has moved 1.7 Å away from it.", "These further numbers aren't settled. By r²SCAN's own states, at +1, 0 and −1, (+1/0) lies 1.08 eV inside the conduction band.", "A charge more negative than 0 would be unusual for this defect, and isn't counted. Whether a charge more negative than +1 is stable isn't known, since that turns on an energy that this method can't give.", "These numbers aren't settled, and are only for information. With the Fermi level at the valence-band top, the formation energy came out at 13.87 eV at a charge of −1. Counted from the valence-band top, the runs put the level (+1/−1) at 5.91 eV.", "HSE06 often makes so wide a gap too narrow, by a few tenths of an eV or, in the widest, by over 2 eV, so levels may lie further from one edge or both than is given, and one just inside the true gap may be missed. The edges' error also passes into the formation energies of charged states, and of those with a shallow or localised carrier.", "The chemical potentials rest on energies at 0 K in r²SCAN, by our DFT code, of the elements, the host and any competing phases, each relaxed within its symmetry and searched for lower magnetic states in small cells. Those phases were picked from lists of known and predicted crystals by earlier calculations and learned potentials' estimates, so one may have been missed. Unmeasured cells that seem to be only the host with a little of the guest weren't counted.", "Between the charges +1 and −1 this K's Bader charge changes by only 0.01 e, so the carriers that make that difference probably lie mostly on the host's atoms."], "on HSE06": ["Our DFT code then relaxed the perfect cell and six of the defect's structures in HSE06, on the same lattice. The perfect cell's atoms moved by up to 0.01 Å, which gained 0.02 eV, and the defect's structures were given the same moves beforehand. The valence-band top and the gap of 6.28 eV are HSE06's by our DFT code for the crystal's own cell, whose atoms were relaxed likewise, but on a k-mesh and with its symmetry kept. That widened the gap by 0.03 eV.", "The study in r²SCAN has these doubts. A charge more negative than 0 would be unusual for this defect, and isn't counted. Whether a charge more negative than +1 is stable isn't known, since that turns on an energy that this method can't give. The hybrid started only from what was supplied, and from that study's structures, so a level beside a charge of −1 isn't settled here either.", "At each structure's end our DFT code searched for a lower electronic state, with the net spin free. The atoms were held in that search, so it can miss a state that is lower only once they have moved. For the states that count it found none more than 0.03 eV lower.", "Last, this hybrid relaxed the defect straight from each supplied structure. At +1 and −1 that gave the state that counts, whose gain on relaxing is from there.", "With r²SCAN, VASP also relaxed the states that are stable or nearly so in a larger supercell, of 160 atoms whose images lie 12.0 Å apart, and corrected them likewise. That changed their energies by −0.16 eV at +1 and −0.33 eV at −1. HSE06 wasn't run in that cell, and its energies at those charges are given the same changes. Any other charge takes the change of the nearest one that was repeated.", "As the Fermi level rises through the gap, the defect's charge seems to go from +1 to −1. (+1/−1) isn't settled: at a charge of 0, its electron might trap itself in so polar a crystal, and no distortion that would trap it was calculated. Whatever that state's energy, the charges +1 and −1 cross 5.86 eV above the valence-band top and 0.43 eV below the conduction-band bottom, so the donor level is at least that deep. The charge of −1 may not be stable at all, since the state at a charge of 0 may lie lower.", "Counting from the valence-band top, the study from r²SCAN's energies, in HSE06's gap of 6.25 eV on r²SCAN's structure, has (+1/−1) unsettled at 5.91 eV. Not all of that study's levels are settled.", "At a charge of +1, it has 5 O at 2.15 to 2.52 Å and 2 Al at 2.61 Å, and one Al atom has moved 1.5 Å away from it. At a charge of −1, it has 5 O at 2.15 to 2.57 Å, and one Al atom has moved 1.7 Å away from it.", "The defect's own relaxation in HSE06 gained 0.02 eV at +1, 0.01 eV at 0 and 0.01 eV at −1.", "These further numbers aren't settled. By HSE06's own states, at +1, 0 and −1, (+1/0) lies 0.28 eV inside the conduction band. The energy of so spread an electron depends on the cell. At its one k-point, the perfect crystal's lowest empty level lies 0.24 eV above the conduction-band bottom, and the electron gains up to 0.15 eV by exchange with itself.", "HSE06 often makes so wide a gap too narrow, by a few tenths of an eV or, in the widest, by over 2 eV, so levels may lie further from one edge or both than is given, and one just inside the true gap may be missed."], "on DD-RSH-CAM": ["Our DFT code then relaxed the perfect cell and six of the defect's structures in DD-RSH-CAM, on the same lattice. The perfect cell's atoms moved by up to 0.02 Å, which gained 0.08 eV, and the defect's structures were given the same moves beforehand. The valence-band top and the gap of 8.08 eV are DD-RSH-CAM's by our DFT code for the crystal's own cell, whose atoms were relaxed likewise, but on a k-mesh and with its symmetry kept. That widened the gap by 0.01 eV. DD-RSH-CAM's share of exact exchange falls from 100% at short range to 29% at long range, which is the inverse of the crystal's electronic permittivity, and is half way between at 0.3 Å.", "The study in r²SCAN has these doubts. A charge more negative than 0 would be unusual for this defect, and isn't counted. Whether a charge more negative than +1 is stable isn't known, since that turns on an energy that this method can't give. The hybrid started only from what was supplied, and from that study's structures, so a level beside a charge of −1 isn't settled here either.", "At each structure's end our DFT code searched for a lower electronic state, with the net spin free. The atoms were held in that search, so it can miss a state that is lower only once they have moved. For the states that count it found none more than 0.03 eV lower.", "Last, this hybrid relaxed the defect straight from each supplied structure. At +1 and −1 that gave the state that counts, whose gain on relaxing is from there.", "With r²SCAN, VASP also relaxed the states that are stable or nearly so in a larger supercell, of 160 atoms whose images lie 12.0 Å apart, and corrected them likewise. That changed their energies by −0.16 eV at +1 and −0.33 eV at −1. DD-RSH-CAM wasn't run in that cell, and its energies at those charges are given the same changes. Any other charge takes the change of the nearest one that was repeated.", "As the Fermi level rises through the gap, the defect's charge seems to go from +1 to −1. (+1/−1) isn't settled, and came out 7.24 eV above the valence-band top and 0.84 eV below the conduction-band bottom. It takes more than one electron at once (negative U), and there the charge 0 lies 0.81 eV higher.", "Counting from the valence-band top, the study from r²SCAN's energies, in HSE06's gap of 6.3 eV, has (+1/−1) unsettled at 5.91 eV. Not all of that study's levels are settled.", "At a charge of +1, it has 5 O at 2.16 to 2.58 Å and 2 Al at 2.56 to 2.62 Å, and one Al atom has moved 1.4 Å away from it. At a charge of −1, it has 5 O at 2.15 to 2.56 Å, and one Al atom has moved 1.7 Å away from it.", "The defect's own relaxation in DD-RSH-CAM gained 0.21 eV at +1, 0.06 eV at 0 and 0.09 eV at −1.", "In our tests on oxides of Zn, Cd or main-group metals, DD-RSH-CAM's gap was usually wider than the measured one, in nine of them by 0.7 eV on average. So this gap may be too wide, and levels may lie nearer one edge or both than is given."]}, "run_times": ["HSE06 single point, with a search for lower states, in our DFT code (80 atoms): 205 s on 8 vCPUs (AMD EPYC).", "HSE06 relaxation, with a search for lower states, in our DFT code, 5 runs (80 to 81 atoms): 130 to 2,429 s each on 8 vCPUs (AMD EPYC, Intel Xeon).", "HSE06 band edges of the host in our DFT code (80 atoms): 66 s on 16 vCPUs (AMD EPYC).", "HSE06 relaxation of the host's own cell in our DFT code (80 atoms): 94 s on 8 vCPUs (AMD EPYC).", "HSE06 band edges of the host in our DFT code (80 atoms): 434 s on 8 vCPUs (Intel Xeon).", "DD-RSH-CAM single point, with a search for lower states, in our DFT code (80 atoms): 325 s on 8 vCPUs (AMD EPYC).", "DD-RSH-CAM relaxation, with a search for lower states, in our DFT code, 5 runs (80 to 81 atoms): 237 to 6,128 s each on 8 vCPUs (AMD EPYC, Intel Xeon).", "DD-RSH-CAM band edges of the host in our DFT code (80 atoms): 80 s on 16 vCPUs (AMD EPYC).", "DD-RSH-CAM relaxation of the host's own cell in our DFT code (80 atoms): 570 s on 8 vCPUs (Intel Xeon).", "DD-RSH-CAM band edges of the host in our DFT code (80 atoms): 540 s on 8 vCPUs (Intel Xeon).", "HSE06 relaxation, with a search for lower states, in our DFT code, 2 runs (81 atoms): 17 s each on one H100.", "DD-RSH-CAM relaxation, with a search for lower states, in our DFT code, 3 runs (80 to 81 atoms): 32 to 54 s each on one H100.", "HSE06 single point of a reference in our DFT code (1 atoms): 16 s on 8 vCPUs (AMD EPYC).", "r²SCAN single point, with a search for lower states, in our DFT code, 3 runs (80 to 81 atoms): 45 to 84 s each on 8 vCPUs (Intel Xeon).", "r²SCAN single point of a reference in our DFT code (1 atoms): 4 s on 8 vCPUs (AMD EPYC)."]}